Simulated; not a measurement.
{"formula": "HfO2", "space_group": "P4_2/mnm", "property": "point defect", "of": {"defect": "interstitial H"}, "method": {"name": "r²SCAN supercell at one k-point, searched from several starting structures in PBEsol, corrected for its size, and set against HSE06's band edges", "program": "VASP 6.6.1, with our DFT code for the band edges and the permittivity, and pydefect 0.10.1 for the correction", "known_error": "Hydrogen's levels were 0.07 eV from measured ones on average in eight semiconductors, though in wide gaps it came out deep where a shallow state is also seen; formation energies were 0.5 eV off for Schottky and Frenkel pairs, nearly all in halides, and a like calculation of neutral oxygen vacancies was 0.8 eV off."}, "notes": ["Charges from +1 to −1 were calculated, in a supercell of 72 atoms whose images lie 9.7 Å apart. There, at one mean-value k-point, away from Γ, VASP relaxed eleven defect structures with PBEsol, and then, with r²SCAN, the best at each charge that the defect held. A relaxation stops, often at its first step in the second functional, once it is predicted to gain under 4 meV more in the first or 8 meV in the second, and that gain is counted. One that runs out of steps may have up to 50 meV left. The size correction (after Kumagai and Oba) uses a static permittivity of 25 to 29 by axis.", "The remaining notes are on the crystal's structure and ground state.", "The gap in r²SCAN is typically 20 to 30% too narrow, by our tests."], "caution": "Some of these results are doubtful; see the notes after them.", "values": {"host_band_gap_eV": 5.63, "stable_charges": [1, -1], "transition_levels": [{"charges": "+1/-1", "above_valence_band_eV": 4.02, "below_conduction_band_eV": 1.62}], "formation_energy_with_fermi_level_at_valence_band_top_eV": {"+1": -1.82, "-1": 6.21}, "formation_energy_with_fermi_level_in_mid_gap_eV": 1.0, "growth_for_these_energies": {"favours_the_defect": "most", "chemical_potentials_from_elements_at_0_K_eV": {"H": -0.71}, "in_equilibrium_with": ["H₂ gas at 1000 K and 1 bar"]}}, "structure": {"cell": {"a": 4.838, "c": 3.22}, "sites": [["Hf", "2a", 0, 0, 0], ["O", "4f", 0.3051, 0.3051, 0]], "relaxed_in": "r²SCAN", "starting_structure": "a calculated one from the Materials Project"}, "ground_state": {"method": "r²SCAN", "program": "our DFT code", "energy_above_hull_meV_per_atom": 41, "magnetic_order": "none"}, "notes_on_the_results": {"notes": ["Aligned by the mean electrostatic potential, HSE06's valence-band top lies 0.69 eV below r²SCAN's, and its conduction-band bottom 0.47 eV above r²SCAN's, whose gap is 4.47 eV with the supercell's settings. These values leave out spin–orbit coupling, which hardly changes the ground state's gap. Unless it is said below, a deep level stays put while those edges move, so its depth changes by that edge's shift.", "The level (+1/−1) takes more than one electron at once (negative U), and there the charge 0 lies 1.17 eV higher with its electron self-trapped (and its self-interaction taken out).", "At a charge of +1, it has 1 O at 1.00 Å. At a charge of −1, it has 3 Hf at 1.91 to 1.97 Å and 4 O at 2.04 to 2.18 Å.", "These further numbers aren't settled. The distortion that traps the electron costs 0.81 eV, so that its light would peak at 4.38 eV.", "With the Fermi level at the valence-band top, the formation energy is 3.37 eV at a charge of 0. By these runs that charge is never stable.", "H₂ is taken as no richer than at 1000 K and 1 bar, and all else is at 0 K. Steam and hydrogen's other gaseous compounds are counted only as solids at 0 K, so in a crystal that hydrogen reduces easily the true formation energy is higher. With the Fermi level less than 1.82 eV above the valence-band top its energy is below zero, so it would form until it had pushed the Fermi level back.", "Only the nearest neighbours are listed, so longer bonds may be left out. HSE06 often makes so wide a gap too narrow, by a few tenths of an eV or, in the widest, by over 2 eV, so levels may lie further from one edge or both than is given, and one just inside the true gap may be missed. The edges' error also passes into the formation energies of charged states, and of those with a shallow or localised carrier.", "The remaining notes are on the crystal's structure and ground state.", "The crystal lies 41 meV per atom above another structure of this formula, a measured one (COD 1528988) in space group P2_1/c."]}, "run_times": {"this_property": ["Our DFT code, r²SCAN single point (6 atoms, 175 k-points): 6 s on 4 vCPUs (Intel Xeon).", "Our DFT code, HSE06 single point with band energies (6 atoms, 64 k-points, bands at 1 k-point): 12 s on 16 vCPUs (Intel Xeon).", "Our DFT code, r²SCAN single point with band energies (6 atoms, 250 k-points, bands at 4 k-points): 4 s on 4 vCPUs (Intel Xeon).", "Our DFT code, r²SCAN DFPT Γ-point phonons, permittivity and Born charges with their ground state (6 atoms, 175 k-points, further k-points of its own for the field's response): 26 s on 4 vCPUs (Intel Xeon).", "pydefect, finite-size charge corrections, 18 runs: 2 to 4 s each on 4 vCPUs (AMD EPYC), summing to 40 s.", "Its runs, timed or not, include those on the perfect crystal, and any on an element, but not those behind its hull of competing phases."]}}